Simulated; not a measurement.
{"formula": "C13H14ClN3O2", "space_group": "P2_1", "property": "Bader charges", "method": {"name": "r²SCAN+rVV10, with Bader's analysis of the density", "program": "our DFT code", "known_error": "In our tests on over 100 crystals, our DFT code's and VASP's mean charges of an element differed by 0.01 e in the median, and by about 0.3 e at most, in perchlorates, where our DFT code's match a calculation with all the electrons."}, "notes": ["Sites are numbered by element in the order of the structure's list, and are given only where an element's atoms differ by 0.05 e or more.", "A Bader charge is not an oxidation state: in a salt it's usually smaller, and in an alloy it also counts how the atoms share the space.", "Our own script averages the atoms' charges, and gives any maximum of the density on a bond between two like atoms of a non-metal or metalloid to those atoms.", "The remaining notes are on the crystal's structure and ground state.", "In a crystal of molecules, the gap in r²SCAN+rVV10 was typically 35 to 45% narrower than by G₀W₀ in our tests."], "values": {"mean_charges_e": {"C": 0.15, "H": 0.08, "O": -1.18, "N": -0.17, "Cl": -0.25}, "charges_of_unlike_sites_e": {"C1": 0.36, "C2": -0.03, "C3": 0.02, "C4": -0.02, "C5": 0.56, "C6": 0.02, "C7": 0.98, "C8": 0.01, "C9": 0.02, "C10": 0.03, "C11": -0.01, "C12": 0.03, "C13": 0.02, "H1": 0.01, "H2": 0.03, "H3": 0.12, "H4": 0.03, "H5": 0.0, "H6": 0.07, "H7": 0.6, "H8": 0.02, "H9": 0.03, "H10": 0.05, "H11": 0.03, "H12": 0.1, "H13": 0.08, "H14": -0.01, "O1": -1.15, "O2": -1.22, "N1": -0.45, "N2": -0.17, "N3": 0.1}, "mean_basin_volumes_Å3": {"C": 8.7, "H": 6.3, "O": 17.3, "N": 14.1, "Cl": 30.1}}, "structure": {"cell": {"a": 4.733, "b": 13.497, "c": 10.052, "beta": 98.21}, "sites": [["C", "2a", 0.0089, 0, 0.3859], ["C", "2a", 0.0213, 0.7499, 0.8958], ["C", "2a", 0.0359, 0.8531, 0.8322], ["C", "2a", 0.0547, 0.8305, 0.127], ["C", "2a", 0.0929, 0.3401, 0.7471], ["C", "2a", 0.0805, 0.9022, 0.3589], ["C", "2a", 0.0982, 0.2583, 0.9745], ["C", "2a", 0.0908, 0.932, 0.0604], ["C", "2a", 0.1688, 0.0544, 0.4885], ["C", "2a", 0.2136, 0.9232, 0.9289], ["C", "2a", 0.3197, 0.8605, 0.4346], ["C", "2a", 0.4051, 0.0094, 0.5614], ["C", "2a", 0.4849, 0.9132, 0.5355], ["H", "2a", 0.1181, 0.4685, 0.9583], ["H", "2a", 0.1099, 0.1983, 0.17], ["H", "2a", 0.1117, 0.1296, 0.5119], ["H", "2a", 0.1241, 0.8466, 0.7378], ["H", "2a", 0.1806, 0.3827, 0.1921], ["H", "2a", 0.2383, 0.7201, 0.9189], ["H", "2a", 0.242, 0.2073, 0.7574], ["H", "2a", 0.2271, 0.9788, 0.1317], ["H", "2a", 0.2235, 0.9966, 0.8837], ["H", "2a", 0.2686, 0.7985, 0.1565], ["H", "2a", 0.3015, 0.3755, 0.7766], ["H", "2a", 0.3778, 0.785, 0.4141], ["H", "2a", 0.3275, 0.3802, 0.4078], ["H", "2a", 0.4332, 0.8955, 0.949], ["O", "2a", 0.1287, 0.246, 0.6878], ["O", "2a", 0.3076, 0.211, 0.9528], ["N", "2a", 0.2321, 0.5397, 0.6959], ["N", "2a", 0.3182, 0.6225, 0.6722], ["N", "2a", 0.425, 0.6971, 0.6641], ["Cl", "2a", 0.3851, 0.5763, 0.3131]], "relaxed_in": "r²SCAN+rVV10", "starting_structure": "a measured one from the Crystallography Open Database"}, "ground_state": {"method": "r²SCAN+rVV10", "program": "our DFT code", "energy_above_hull_meV_per_atom": 301, "magnetic_order": "none"}, "notes_on_the_results": {"notes": ["The basins leave out 3% of the cell, where the density is under 0.001 electrons per bohr³.", "The remaining notes are on the crystal's structure and ground state.", "Its volume ends 8% smaller than in the measured structure from which it began. The calculation leaves out thermal and zero-point expansion."]}, "run_times": {"this_property": ["Our DFT code, r²SCAN+rVV10 single point with Bader charges (66 atoms, 64 k-points): 60 s on 16 vCPUs (AMD EPYC)."]}}